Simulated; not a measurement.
{"formula": "CsCaCrCl6", "space_group": "P312", "property": "effective masses", "method": {"name": "r²SCAN+U+rVV10 without spin–orbit coupling or phonons, as the bare bands' conductivity masses, averaged over each edge's carriers at 300 K", "program": "The DFT code and BoltzTraP2 26.3.1"}, "notes": ["A carrier's mass is the harmonic mean over directions.", "The distance to the next band is the least at one k-point, among the states within 0.1 eV of the edge.", "A density-of-states mass is that of one band with both spins which would hold as many carriers.", "The moments are held in their order, which a real crystal may have lost at 300 K. Another order, even of nearly the same energy, can halve or double a heavy mass.", "These masses can depend strongly on the U, and with the same U two codes differed by a quarter in one of our tests. Real carriers in such a crystal may hop as small polarons, which are left out.", "Coordinates of k are in the reciprocal axes of the conventional cell.", "The remaining notes are on the crystal's structure and ground state.", "In our tests on five chlorides and bromides, the gap in r²SCAN with a U was up to 1.5 eV too narrow.", "r²SCAN+U+rVV10 can choose the wrong magnetic order, or give one to a crystal that really has none."], "caution": "Some of these results are doubtful; see the notes after them.", "structure": {"cell": {"a": 6.644, "c": 7.594}, "sites": [["Cs", "1a", 0, 0, 0], ["Ca", "1d", "1/3", "2/3", 0.5], ["Cr", "1f", "2/3", "1/3", 0.5], ["Cl", "6l", 0.3844, 0.0394, 0.6835]], "relaxed_in": "r²SCAN+U+rVV10 (U = 1 eV on Cr)", "starting_structure": "a calculated one from the Alexandria database"}, "values": {"electron_mass_mₑ": 17, "electron_masses_by_direction_mₑ": {"in the ab plane": 17, "along c": 17}, "electron_density_of_states_mass_mₑ": 9.8, "effective_density_of_conduction_states_at_300_K_per_cm3": 7.7e+20, "conduction_bottom_at": "near k = (0.67, −0.33, 0.08)", "distance_to_the_next_conduction_band_of_its_spin_eV": 0.0, "distance_to_the_conduction_bottom_of_the_other_spin_eV": 1.34, "hole_mass_mₑ": 15, "hole_masses_by_direction_mₑ": {"in the ab plane": 13, "along c": 19}, "hole_density_of_states_mass_mₑ": 7.6, "effective_density_of_valence_states_at_300_K_per_cm3": 5.2e+20, "valence_top_at": "near k = (0.67, −0.33, 0.08)", "distance_to_the_next_valence_band_of_its_spin_eV": 0.0, "distance_to_the_valence_top_of_the_other_spin_eV": 0.29}, "ground_state": {"method": "r²SCAN+U+rVV10", "program": "dft", "energy_above_hull_meV_per_atom": 57, "magnetic_order": "ferromagnetic", "kind_of_order_is_decided_in_this_method": false}, "notes_on_the_results": {"notes": ["The remaining notes are on the crystal's structure and ground state.", "The magnetic order is undecided, since the lowest states are too close to rank with confidence."], "on_the_method": {"known_error": "We have no test on magnets or on bands as narrow as its electrons' and holes', whose masses depend strongly on the functional and the U, and whose real carriers often hop as small polarons."}}, "run_times": {"this_property": ["r²SCAN+U+rVV10 single point with band energies, 4 runs (9 atoms, 150 k-points, spin-polarised): from 20 s (bands at 33 k-points) to 67 s (bands at 320 k-points) on 16 vCPUs (Intel Xeon), summing to 3.0 min.", "BoltzTraP2, band interpolation and Boltzmann transport (9 atoms, 15 bands, 122 irreducible k-points): 5 s on 4 vCPUs (AMD EPYC).", "Together these used 48 vCPU-minutes."]}}